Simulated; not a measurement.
{"title": "The residual resistivity of RuAl (CsCl type) with Cu on sites of Ru, 6.1 for each 100 of all its sites, which is 12% of its Ru sites", "composition, at.%": {"Ru": 43.9, "Al": 50.0, "Cu": 6.1}, "the perfect crystal": "RuAl (CsCl type), Pm-3m (221)", "series": ["The residual resistivity of RuAl (CsCl type) with Cu on sites of Ru", "The residual resistivity of RuAl (CsCl type) with defects, about 6 for each 100 of all the crystal's sites", "The residual resistivity of aluminides with Cu on sites of the other element, about 6 for each 100 of all the crystal's sites"], "method": "The Kubo–Greenwood formula, summed by our own script on the levels and velocities of plane-wave PAW DFT in VASP 6.6.1, in r²SCAN, PBEsol and LDA, all on structures that PBEsol relaxed at 400 eV on 2×2×2 k-points. Each method has one self-consistent run on each cell, on 8 other inequivalent k-points, at 400 eV, with a Gaussian smearing of 0.1 eV and the PBE PAW datasets Al, Cu and Ru. The runs have no spin, and no moments were tried. A periodic cell conducts perfectly by itself, so each one's conductivity, as a mean over directions, was summed with an added scattering rate η of 0.1 to 0.5 eV (a Lorentzian's half width), and fitted to 1/(ρ + aη) + cη. The result is the cells' mean ρ, and the extrapolation is our own. The atoms are at rest, so it leaves out phonons, as well as grain boundaries, surfaces, spin–orbit coupling and localisation beyond the cell.", "structures found by": "Three supercells of different shapes each had 106 Ru and 106 Al sites. In each, 13 random Ru atoms were replaced by Cu. Each cell was shaken and relaxed on the learned potential PET-MAD, and PBEsol then relaxed its atoms and its cell. The disorder is frozen in, and wasn't annealed. We didn't calculate whether the crystal would hold so much, or would hold it in this form, so a real film may instead have other defects, clusters or a second phase.", "our tests": "We compared about 680 of our results with about 3 defects for each 100 sites, in PBEsol, with the dilute limit by another method and program, which they needn't match exactly. In hosts with ample carriers, about 530 defects with no spin gave a median of 0.99 times that limit, with four fifths between 0.78 and 1.22 times, and all between 0.3 and 2.5. Another 70 weak scatterers, whose limit is under 5 µΩ·cm, gave 0.8 to 2.3 times, and 34 that were run with spin 0.2 to 1.9. In semimetals and other hosts with few carriers, 46 gave 0.1 to 3.3 times. That leaves out the cases that we call unresolved and ten whose guests lay in another place, and no larger amount was compared. The functionals share these errors, so their spread is no bound on them.", "lab check": "This method narrowly passed its lab check on crystals. r²SCAN (or PBEsol, for three with moments) was off by a factor of 1.32 on average, where our limit for passing is 1.35, against the measured residual resistivities of 21 crystals with 2 to 26% of vacancies or solutes. It gave 0.6 to 1.3 times the measured value, but 3.5 times for one nitride whose perfect crystal is unstable. It put in the right order all ten pairs that differ only in amount, and whose measured values differ by over 20%. None had interstitials or exchanged atoms, and none was of NiAl, TiN, Ru, Mo, Rh or Ir.", "results": {"r²SCAN": {"the residual resistivity, in µΩ·cm": 25.9, "the same from each cell alone, µΩ·cm": [27.8, 24.6, 25.3], "the same from η of 0.2 to 0.6 eV, µΩ·cm": 28.1, "the same for the perfect crystal, which should give zero, µΩ·cm": 0.2, "states at the Fermi level, per eV and atom": 0.6, "the perfect crystal's states there": 0.78}, "PBEsol": {"the residual resistivity, in µΩ·cm": 26.8, "the same from each cell alone, µΩ·cm": [28.4, 26.6, 25.5], "the same from η of 0.2 to 0.6 eV, µΩ·cm": 29.3, "the same for the perfect crystal, which should give zero, µΩ·cm": 0.2, "states at the Fermi level, per eV and atom": 0.65, "the perfect crystal's states there": 0.81}, "LDA": {"the residual resistivity, in µΩ·cm": 26.9, "the same from each cell alone, µΩ·cm": [28.4, 26.7, 25.6], "the same from η of 0.2 to 0.6 eV, µΩ·cm": 29.4, "the same for the perfect crystal, which should give zero, µΩ·cm": 0.2, "states at the Fermi level, per eV and atom": 0.64, "the perfect crystal's states there": 0.81}}, "the methods' range, as % of their mean": 4, "the resistivity over the number of defects for each 100 of all the sites, µΩ·cm": {"r²SCAN": 4.2, "PBEsol": 4.4, "LDA": 4.4}, "the relaxed cells, in PBEsol": {"density, g/cm³": 7.79, "the perfect crystal's density, g/cm³": 8.06, "swelling over the perfect crystal with as many sites, % by volume (unsure by 0.5 points or more)": -0.2, "the largest principal strain of any cell against the perfect crystal, at equal volumes, % (unsure by up to 2 points)": 0.5, "rms move of the atoms from their sites, Å": 0.06, "shortest and typical distance from an atom of the first element to the nearest of the second, Å": {"Cu–Cu": [2.98, 3.81], "Cu–Ru": [2.83, 2.88], "Cu–Al": [2.56, 2.59], "Ru–Ru": [2.92, 2.96], "Ru–Al": [2.48, 2.54], "Al–Al": [2.82, 2.91]}}, "the first cell": {"vectors, Å": [[0.003, -11.931, 5.946], [2.974, -5.968, -11.897], [14.841, 2.977, 2.97]], "atoms, Å": [["Al", 4.46, -10.45, -7.43], ["Al", 4.44, -16.46, -4.43], ["Al", 4.45, -13.4, -4.44], ["Al", 4.44, -13.38, -1.54], ["Al", 4.46, -10.44, -4.46], ["Al", 4.49, -10.49, -1.53], ["Al", 4.46, -10.51, 1.5], ["Al", 4.45, -10.51, 4.47], ["Al", 4.41, -7.5, -7.47], ["Al", 4.42, -7.5, -4.42], ["Al", 4.5, -7.46, -1.53], ["Al", 4.45, -7.43, 1.51], ["Al", 4.46, -7.39, 4.47], ["Al", 4.41, -4.48, -7.48], ["Al", 4.42, -4.47, -4.42], ["Al", 4.5, -4.43, -1.54], ["Al", 4.47, -4.44, 1.52], ["Al", 7.44, -10.45, -7.44], ["Al", 4.44, -13.37, 1.53], ["Al", 4.46, -1.48, -1.48], ["Al", 4.45, -1.5, 1.49], ["Al", 7.45, -16.43, -4.41], ["Al", 7.42, -13.43, -4.46], ["Al", 7.43, -13.42, -1.49], ["Al", 7.4, -10.41, -4.49], ["Al", 7.38, -10.42, -1.45], ["Al", 7.41, -10.43, 1.4], ["Al", 7.41, -10.42, 4.54], ["Al", 7.46, -7.51, -7.47], ["Al", 7.46, -7.51, -4.43], ["Al", 7.4, -7.47, -1.49], ["Al", 7.43, -7.43, 1.44], ["Al", 7.45, -7.43, 4.5], ["Al", 10.43, -13.46, -4.5], ["Al", 7.49, -4.46, -7.48], ["Al", 7.44, -4.54, -4.47], ["Al", 7.37, -4.52, -1.48], ["Al", 7.42, -4.49, 1.46], ["Al", 7.43, -4.48, 4.46], ["Al", 7.43, -13.35, 1.46], ["Al", 7.37, -1.5, -1.45], ["Al", 7.43, -1.5, 1.45], ["Al", 10.4, -7.46, -7.45], ["Al", 7.43, -10.43, 7.42], ["Al", 10.42, -13.47, -1.46], ["Al", 10.43, -10.41, -4.49], ["Al", 10.42, -10.41, -1.45], ["Al", 10.4, -10.39, 1.45], ["Al", 10.43, -10.39, 4.49], ["Al", 10.38, -7.47, -4.46], ["Al", 10.39, -7.48, -1.49], ["Al", 10.38, -7.46, 1.49], ["Al", 10.39, -7.45, 4.45], ["Al", 13.34, -13.39, -4.49], ["Al", 10.39, -4.48, -7.44], ["Al", 10.4, -4.53, -4.5], ["Al", 10.41, -4.51, -1.48], ["Al", 10.39, -4.48, 1.48], ["Al", 10.41, -4.48, 4.43], ["Al", 10.41, -1.5, -4.51], ["Al", 10.43, -1.5, -1.46], ["Al", 10.38, -1.5, 1.47], ["Al", 13.39, -7.45, -7.46], ["Al", 10.36, 1.46, 1.45], ["Al", 13.33, -13.4, -1.46], ["Al", 13.37, -10.45, -4.44], ["Al", 13.36, -10.47, -1.49], ["Al", 13.33, -10.49, 1.47], ["Al", 13.31, -10.47, 4.48], ["Al", 13.37, -7.46, -4.45], ["Al", 13.36, -7.46, -1.49], ["Al", 13.35, -7.43, 1.48], ["Al", 13.3, -7.45, 4.45], ["Al", 13.37, -7.46, 7.43], ["Al", 13.34, -4.52, -7.42], ["Al", 13.36, -4.48, -4.46], ["Al", 13.36, -4.47, -1.5], ["Al", 13.39, -4.47, 1.49], ["Al", 13.35, -4.44, 4.41], ["Al", 16.31, -10.43, -4.42], ["Al", 13.34, -1.48, -4.45], ["Al", 13.35, -1.48, -1.51], ["Al", 13.35, -1.52, 1.45], ["Al", 13.32, -1.53, 4.48], ["Al", 13.36, 1.5, 1.41], ["Al", 16.31, -4.48, -7.37], ["Al", 16.37, -13.41, -1.47], ["Al", 16.33, -10.47, -1.5], ["Al", 16.36, -10.49, 1.45], ["Al", 1.54, -13.44, 1.52], ["Al", 16.32, -7.48, -4.45], ["Al", 16.32, -7.46, -1.48], ["Al", 1.46, -10.45, -1.53], ["Al", 1.54, -10.47, 1.54], ["Al", 1.49, -10.52, 4.46], ["Al", 16.32, -4.47, -4.45], ["Al", 16.33, -4.47, -1.48], ["Al", 1.44, -7.45, -1.52], ["Al", 1.49, -7.42, 1.51], ["Al", 4.47, -13.37, -7.44], ["Al", 16.35, -1.48, -4.45], ["Al", 1.51, -4.46, -4.47], ["Al", 1.48, -4.45, -1.56], ["Al", 1.48, -4.47, 1.55], ["Al", 1.52, -1.46, -1.51], ["Al", 4.48, -7.44, -10.36], ["Cu", 2.97, -8.99, 0.01], ["Cu", 2.97, -5.9, -0.02], ["Cu", 5.93, -14.93, -5.96], ["Cu", 5.93, -8.96, 2.98], ["Cu", 5.93, -6.03, -5.96], ["Cu", 5.93, -2.95, -5.95], ["Cu", 8.93, -11.92, -2.97], ["Cu", 8.91, -11.87, 2.98], ["Cu", 8.9, -3.03, -2.98], ["Cu", 14.84, -14.93, -2.98], ["Cu", 14.84, -8.95, 2.98], ["Cu", 14.87, -5.97, 5.94], ["Cu", 14.84, 0.0, 2.97], ["Ru", 14.82, -3.02, 5.94], ["Ru", 14.78, 2.91, 2.96], ["Ru", 3.05, -14.94, -6.01], ["Ru", 3.0, -14.91, -3.0], ["Ru", 2.98, -11.95, -5.95], ["Ru", 2.95, -11.92, -2.97], ["Ru", 2.92, -11.91, -0.02], ["Ru", 2.99, -11.9, 2.98], ["Ru", 2.95, -8.97, -8.94], ["Ru", 2.97, -8.95, -5.94], ["Ru", 2.96, -8.95, -2.91], ["Ru", 2.99, -8.94, 2.98], ["Ru", 2.95, -5.99, -8.92], ["Ru", 3.03, -5.96, -5.93], ["Ru", 2.98, -5.98, -2.91], ["Ru", 2.98, -5.98, 2.93], ["Ru", 3.05, -2.97, -5.95], ["Ru", 2.99, -2.98, -2.96], ["Ru", 2.91, -3.02, 0.0], ["Ru", 2.95, 0.02, 0.04], ["Ru", 5.95, -14.93, -2.95], ["Ru", 5.95, -11.96, -5.94], ["Ru", 6.01, -11.95, -2.99], ["Ru", 5.92, -11.96, -0.01], ["Ru", 6.04, -11.88, 2.97], ["Ru", 5.94, -8.96, -8.92], ["Ru", 5.93, -8.92, -5.96], ["Ru", 5.94, -8.96, -2.97], ["Ru", 5.82, -8.94, 0.06], ["Ru", 5.86, -8.93, 5.91], ["Ru", 5.95, -5.96, -8.83], ["Ru", 5.94, -5.96, -3.05], ["Ru", 5.85, -5.98, 0.0], ["Ru", 5.96, -5.99, 2.97], ["Ru", 6.03, -2.96, -3.07], ["Ru", 5.92, -3.0, -0.02], ["Ru", 5.97, -2.99, 2.96], ["Ru", 5.92, 0.01, 0.01], ["Ru", 8.93, -14.86, -2.99], ["Ru", 8.92, -11.94, -5.91], ["Ru", 8.91, -11.94, -0.01], ["Ru", 8.92, -8.96, -5.96], ["Ru", 8.92, -9.02, -2.97], ["Ru", 8.88, -8.95, 0.0], ["Ru", 8.84, -8.99, 2.97], ["Ru", 8.91, -8.95, 5.93], ["Ru", 8.94, -5.99, -8.92], ["Ru", 8.85, -5.98, -5.96], ["Ru", 8.91, -5.97, -2.97], ["Ru", 8.91, -5.96, -0.02], ["Ru", 8.9, -5.98, 2.96], ["Ru", 8.83, -2.99, -5.89], ["Ru", 8.9, -2.99, -0.08], ["Ru", 8.91, -2.99, 2.96], ["Ru", 8.91, -0.02, -0.07], ["Ru", 11.93, -14.92, -2.98], ["Ru", 11.89, -11.91, -5.96], ["Ru", 11.83, -11.94, -2.98], ["Ru", 11.85, -11.93, -0.01], ["Ru", 11.8, -11.93, 2.97], ["Ru", 11.9, -8.94, -5.97], ["Ru", 11.88, -8.96, -2.97], ["Ru", 11.9, -8.93, 0.01], ["Ru", 11.9, -8.96, 2.96], ["Ru", 11.87, -8.92, 5.99], ["Ru", 11.89, -5.97, -8.94], ["Ru", 11.88, -6.0, -5.96], ["Ru", 11.87, -5.98, -2.98], ["Ru", 11.88, -5.97, 0.0], ["Ru", 11.91, -5.96, 2.96], ["Ru", 11.91, -5.95, 5.95], ["Ru", 11.88, -3.01, -5.94], ["Ru", 11.81, -2.99, -2.99], ["Ru", 11.87, -3.01, -0.01], ["Ru", 11.89, -2.96, 2.95], ["Ru", 11.87, -0.01, 0.01], ["Ru", 11.93, 0.05, 2.96], ["Ru", 14.86, -11.99, -2.98], ["Ru", 14.85, -11.95, 0.0], ["Ru", 14.85, -11.88, 2.98], ["Ru", 14.84, -8.97, -5.94], ["Ru", 14.83, -8.95, -2.95], ["Ru", 14.83, -8.98, 0.03], ["Ru", 14.83, -8.92, 5.88], ["Ru", 14.85, -5.97, -5.95], ["Ru", 14.85, -5.97, -2.96], ["Ru", 14.84, -5.97, 0.01], ["Ru", 14.95, -6.01, 3.05], ["Ru", 14.82, -2.97, -5.97], ["Ru", 14.85, -2.97, -2.99], ["Ru", 14.84, -2.96, -0.02], ["Ru", 14.92, -2.94, 2.98], ["Ru", 14.85, 0.02, 0.0]]}, "run_times": ["relaxations with the learned potential PET-MAD, and not DFT, 4 runs (212 atoms): 13 to 33 s each on 4 vCPUs (AMD EPYC, Intel Xeon).", "PBEsol relaxation, in VASP, 4 runs (212 atoms): 563 to 3,107 s each on 32 vCPUs (AMD EPYC).", "r²SCAN single point with optical matrix elements, in VASP, 6 runs (212 atoms): 1,900 to 4,391 s each on 32 vCPUs (AMD EPYC).", "PBEsol single point with optical matrix elements, in VASP, 6 runs (212 atoms): 965 to 3,631 s each on 32 vCPUs (AMD EPYC, Intel Xeon).", "LDA single point with optical matrix elements, in VASP, 6 runs (212 atoms): 1,915 to 2,813 s each on 32 vCPUs (AMD EPYC, Intel Xeon)."]}